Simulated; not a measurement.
{"formula": "AgIn2PSe2", "space_group": "I-4m2", "property": "Seebeck coefficient against doping and temperature", "of": {"carriers": "holes"}, "method": {"name": "Boltzmann equation at a constant relaxation time, on HSE06's bands with spin–orbit coupling, as our own script fitted them to its levels and r²SCAN's", "program": "The DFT code and BoltzTraP2 26.3.1", "known_error": "In our tests on 16 doped crystals with gaps under 1 eV in r²SCAN, it missed 66 measured coefficients by 20 μV/K in the median, and nine in ten by under 70. Our checks add no k-points between the lines that a note describes, so a value can occasionally be off by several times what they show, above all where many bands cross near an edge, as in a supercell."}, "notes": ["Each mass is that of one parabolic band with as many holes and the same conductivity or Seebeck coefficient. Those are of the holes alone, and count the undoped crystal's own among them.", "The values without an axis are for grains of all orientations side by side.", "While one sign of carrier conducts, the coefficient depends on how the relaxation time changes with energy, and not on its length. The second set of values has scattering in proportion to the density of states, which in doped crystals missed measurements by more, nearly always falling short, and sometimes had the wrong sign.", "Doping only moves the Fermi level in the static crystal's bands, which is crude at 10²¹ per cm³. Phonon drag and polarons are left out, and whether the crystal can be so doped or so heated isn't calculated.", "The remaining notes are on the crystal's structure and ground state.", "r²SCAN+rVV10 puts Cu's and Ag's filled d levels too high, so such a compound's gap is typically 0.6 to 1.1 eV too narrow, and can close."], "caution": "Some of these results are doubtful; see the notes after them.", "structure": {"cell": {"a": 4.18, "c": 18.456}, "sites": [["Ag", "2a", 0, 0, 0], ["In", "4e", 0, 0, 0.3289], ["P", "2c", 0, 0.5, 0.25], ["Se", "4f", 0, 0.5, 0.5865]], "relaxed_in": "r²SCAN+rVV10", "starting_structure": "a calculated one, made by putting other elements into a structure from the Materials Project or the Crystallography Open Database and relaxing it with the learned potential PET-OMat"}, "values": {"net_doping_per_cm3": [1e+18, 1e+19, 1e+20, 1e+21], "seebeck_coefficient_microvolt_per_K": {"300 K": [473, 290, 146, 56], "600 K": [621, 425, 243, 108], "900 K": [523, 499, 310, 147]}, "seebeck_coefficient_with_scattering_by_density_of_states_microvolt_per_K": {"300 K": [328, 152, 69, -4], "600 K": [479, 293, 133, 33], "900 K": [-442, 309, 198, 78]}, "seebeck_coefficient_by_axis_microvolt_per_K": {"a": {"300 K": [467, 287, 148, 63], "600 K": [626, 431, 250, 119], "900 K": [549, 510, 320, 157]}, "c": {"300 K": [489, 300, 140, 34], "600 K": [606, 409, 221, 66], "900 K": [437, 464, 272, 100]}}, "conductivity_over_relaxation_time_1e18_per_ohm_m_s": {"300 K": [0.045, 0.43, 3.9, 30], "600 K": [0.037, 0.36, 3.5, 28], "900 K": [0.037, 0.31, 3.0, 26]}, "conductivity_over_relaxation_time_by_axis_1e18_per_ohm_m_s": {"a": {"300 K": [0.05, 0.47, 4.3, 35], "600 K": [0.041, 0.41, 4.0, 33], "900 K": [0.042, 0.36, 3.6, 32]}, "c": {"300 K": [0.034, 0.33, 3.1, 20], "600 K": [0.028, 0.27, 2.6, 16], "900 K": [0.026, 0.21, 2.0, 13]}}, "undoped_seebeck_coefficient_microvolt_per_K": {"600 K": -515, "900 K": -342}, "undoped_seebeck_coefficient_with_scattering_by_density_of_states_microvolt_per_K": {"600 K": -678, "900 K": -438}, "undoped_seebeck_coefficient_by_axis_microvolt_per_K": {"a": {"600 K": -498, "900 K": -322}, "c": {"600 K": -556, "900 K": -389}}, "undoped_conductivity_over_relaxation_time_1e18_per_ohm_m_s": {"600 K": 0.0013, "900 K": 0.037}, "undoped_conductivity_over_relaxation_time_by_axis_1e18_per_ohm_m_s": {"a": {"600 K": 0.0014, "900 K": 0.039}, "c": {"600 K": 0.0012, "900 K": 0.033}}, "undoped_carriers_of_each_sign_per_cm3": {"600 K": 4500000000000000.0, "900 K": 1.4e+17}, "fermi_level_below_the_valence_band_top_eV": {"300 K": [-0.06, 0.0, 0.09, 0.26], "600 K": [-0.21, -0.09, 0.04, 0.23], "900 K": [-0.39, -0.21, -0.03, 0.2]}, "conductivity_mass_in_electron_masses": {"300 K": [0.63, 0.66, 0.73, 0.93], "600 K": [0.77, 0.77, 0.81, 1.0], "900 K": [0.9, 0.9, 0.93, 1.1]}, "seebeck_mass_in_electron_masses": {"300 K": [0.85, 0.94, 1.3, 1.9], "600 K": [1.3, 1.4, 1.5, 2.0], "900 K": [1.6, 1.6, 1.7, 2.0]}, "highest_power_factor_over_relaxation_time_1e10_W_per_m_K2_s": {"300 K": 9.6, "600 K": 33, "900 K": 56}, "doping_at_that_power_factor_per_cm3": {"300 K": 1e+21, "600 K": 1e+21, "900 K": 1e+21}, "seebeck_coefficient_at_that_power_factor_microvolt_per_K": {"300 K": 56, "600 K": 108, "900 K": 147}, "with_a_coefficient_of_at_least_100_microvolt_per_K": {"highest_power_factor_over_relaxation_time_1e10_W_per_m_K2_s": {"300 K": 9.2}, "doping_at_that_power_factor_per_cm3": {"300 K": 2e+20}, "seebeck_coefficient_at_that_power_factor_microvolt_per_K": {"300 K": 101}}, "gap_of_these_bands_eV": 0.81}, "ground_state": {"method": "r²SCAN+rVV10", "program": "dft", "energy_above_hull_meV_per_atom": 16, "magnetic_order": "none"}, "notes_on_the_results": {"notes": ["The bands are r²SCAN's, corrected by a fit to HSE06's own levels at 53 k-points. Near the edges the fit misses a point that is left out of it by about 2 meV, on average.", "The bands have a gap of 0.81 eV, against a gap of 0.32 eV in r²SCAN with spin–orbit coupling. HSE06 was made self-consistent on a thin k-mesh, which can widen a narrow gap by about 0.05 eV.", "Within 0.3 eV of their top, the valence bands have maxima at Γ (one valley) and at Γ (one valley, 0.08 eV lower).", "The sums count the calculated bands' states within 1.2 eV of the band edges, with BoltzTraP2's limit on the Fermi function's argument (fd._FD_XMAX) set to 60. For the second set, our script finds the mean squared velocity at each energy in bins of 0.005 meV, on up to eight randomly shifted k-meshes.", "BoltzTraP2 interpolated the bands from 409 k-points that symmetry leaves distinct, and misses further points near the edges by about 1 meV. The crystal's lattice planes lie up to 9.2 Å apart, so each k-point near a band edge was put on a line of 12 across the zone, at right angles to those planes. As a check, the sums were repeated with lines of half as many, and with a Fourier series that is smoother from one line to the next, each time with other random shifts. That changes the given tables of Seebeck coefficients and conductivities by 1% or less, with a coefficient's size taken as at least 86 μV/K and at most 500.", "The undoped crystal's own electrons and holes change the coefficient by 10 μV/K or more up to 10¹⁸ per cm³ at 900 K, and the second set's often at heavier doping and lower temperature too. Those values hang on the gap, and on giving electrons and holes the same relaxation time.", "The undoped values hang on the gap, and the coefficient above all on the assumption that electrons and holes have the same relaxation time. At 600 K they hold only for a perfect crystal, since a real one's defects can outnumber so few carriers. At 300 K so few carriers cross the gap that they aren't given.", "The highest power factor is sought among the dopings of 10¹⁷ to 10²¹ per cm³ that give the coefficient the carriers' own sign, and leave the Fermi level within 0.5 eV of the gap. At 300, 600 and 900 K it is still rising at one of those limits. At 300 K its coefficient is under 100 μV/K in size, so the carriers' own conduction of heat would leave a poor thermoelectric."]}, "run_times": {"this_property": ["r²SCAN single point, 2 runs (6 atoms): 8 s (64 k-points) and 12 s (243 k-points) on 4 vCPUs (AMD EPYC).", "r²SCAN single point with band energies, 3 runs (6 atoms, 144 k-points): from 10 s (bands at 3 k-points) to 20 s (bands at 92 k-points) on 4 vCPUs (AMD EPYC), summing to 41 s.", "r²SCAN+SOC single point with band energies, 5 runs (6 atoms, 147 k-points): from 15 s (bands at 30 k-points) to 27 s (bands at 127 k-points) on 16 vCPUs, summing to 1.8 min.", "r²SCAN+SOC single point with band energies, 3 runs (6 atoms, 147 k-points): from 21 s (bands at 15 k-points) to 28 s (bands at 6 k-points) on 4 vCPUs (AMD EPYC), summing to 71 s.", "Gaussian-process model of a hybrid's correction to the bands, 3 runs: 2 s each on 4 vCPUs (AMD EPYC), summing to 6 s.", "HSE06+SOC single point with band energies, 2 runs (6 atoms, 25 k-points, light settings): 98 s (bands at 20 k-points) and 2.7 min (bands at 27 k-points) on 16 vCPUs (AMD EPYC).", "BoltzTraP2, band interpolation and Boltzmann transport, 3 runs (6 atoms, 8 bands): from 15 s (409 irreducible k-points) to 23 s (315 irreducible k-points) on 4 vCPUs (AMD EPYC), summing to 60 s.", "BoltzTraP2, band interpolation and search for valleys (6 atoms, 8 bands, 161 irreducible k-points): 10 s on 4 vCPUs (AMD EPYC).", "Together these used 1.8 vCPU-hours."]}}